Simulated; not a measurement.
{"formula": "BaHfSeS2", "space_group": "P4/mmm", "property": "electronic permittivity and Born charges", "method": {"name": "HSE06 perturbation theory, with the ions held, on the structure from r²SCAN+rVV10", "program": "dft", "known_error": "In our tests of HSE06 on 19 crystals without moments, the electronic permittivity was typically 2% from the measured one, and at worst 35% too low."}, "notes": ["The indices and the reflectance, at normal incidence, hold well below the gap and above the vibrations, and the polarisability is by Clausius and Mossotti's relation. A single permittivity is a mean over directions, and the single index and the reflectance follow from the mean electronic permittivity. The principal indices are listed lowest first, and the birefringence is their spread.", "Tensors have x along a and y in the plane of a and b, and a Born tensor is that of the atom at its site's listed position, with a row for each direction of the field.", "The structure's stability wasn't tested in HSE06.", "The values leave out spin–orbit coupling.", "The remaining notes are on the crystal's structure and ground state.", "With spin–orbit coupling a gap in r²SCAN+rVV10 is usually too narrow, so it needn't be nearer the real one than the gap without."], "caution": "Some of these results are doubtful; see the notes after them.", "structure": {"cell": {"a": 4.964, "c": 5.233}, "sites": [["Ba", "1a", 0, 0, 0], ["Hf", "1d", 0.5, 0.5, 0.5], ["Se", "1c", 0.5, 0.5, 0], ["S", "2e", 0, 0.5, 0.5]], "relaxed_in": "r²SCAN+rVV10", "starting_structure": "a calculated one from the Alexandria database"}, "values": {"electronic_permittivity": 7.8, "refractive_index": 2.79, "principal_refractive_indices": [2.787, 2.787, 2.806], "birefringence": 0.019, "reflectance_below_the_gap": 0.224, "electronic_polarisability_Å3_per_formula_unit": 21.4, "electronic_permittivity_tensor": [[7.77, 0, 0], [0, 7.77, 0], [0, 0, 7.87]], "born_charges_e": [{"site": "Ba", "mean": 2.94, "tensor": [[2.97, 0, 0], [0, 2.97, 0], [0, 0, 2.88]]}, {"site": "Hf", "mean": 7.57, "tensor": [[7.72, 0, 0], [0, 7.72, 0], [0, 0, 7.27]]}, {"site": "Se", "mean": -3.33, "tensor": [[-2.17, 0, 0], [0, -2.17, 0], [0, 0, -5.65]]}, {"site": "S", "mean": -3.59, "tensor": [[-6.49, 0, 0], [0, -2.03, 0], [0, 0, -2.25]]}]}, "ground_state": {"method": "r²SCAN+rVV10", "program": "dft", "energy_above_hull_meV_per_atom": 58, "magnetic_order": "none"}, "notes_on_the_results": {"notes": ["Where the gap without exact exchange is narrow or closed, as it is here, HSE06's electronic permittivity can be far off.", "The remaining notes are on the crystal's structure and ground state.", "At its size, the gap in r²SCAN+rVV10 is typically 20 to 40% too narrow, by our tests, and can be under half the real one."]}, "run_times": {"this_property": ["HSE06 single point (5 atoms, 54 k-points): 10 s on 16 vCPUs (Intel Xeon).", "HSE06 DFPT permittivity and Born charges with their ground state (5 atoms, 54 k-points, 288-point k-mesh for the field's response in a reduced basis, 896-point k-mesh for the sum of the electric susceptibility, 3×3×3 k-mesh for the exact exchange in that response): 7.0 min on 16 vCPUs (Intel Xeon).", "Together these used 1.9 vCPU-hours."]}}